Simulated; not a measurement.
{"formula": "Ca(BF4)F", "space_group": "C2/c", "property": "effective masses", "method": {"name": "r²SCAN without spin–orbit coupling or phonons, as the bare bands' conductivity masses, averaged over each edge's carriers at 300 K", "program": "The DFT code and BoltzTraP2 26.3.1", "known_error": "We have no test on bands as narrow as its holes', whose masses depend strongly on the functional, and whose real carriers often hop as small polarons, while in our tests the electrons' masses of 12 semiconductors were 8% off HSE06's."}, "notes": ["A carrier's mass is the harmonic mean over directions.", "The distance to the next band is the least at one k-point, among the states within 0.1 eV of the edge.", "Values are capped at 50 mₑ. A heavier mass is only rough, and the interpolation's noise can make it far too light.", "The remaining notes are on the crystal's structure and ground state.", "The gap of a halide in r²SCAN is typically 25 to 35% too narrow, by our tests."], "structure": {"cell": {"a": 8.116, "b": 7.538, "c": 7.987, "beta": 118.88}, "sites": [["Ca", "4c", 0.25, 0.25, 0], ["B", "4e", 0, 0.1432, 0.25], ["F", "4e", 0, 0.6657, 0.25], ["F", "8f", 0.0906, 0.249, 0.1761], ["F", "8f", 0.1332, 0.0354, 0.3967]], "relaxed_in": "r²SCAN", "starting_structure": "a calculated one from the Alexandria database"}, "values": {"electron_mass_mₑ": 0.67, "electron_masses_by_direction_mₑ": {"at 4° from [10−1]": 0.64, "along b": 0.65, "at 3° from [101]": 0.72}, "electron_density_of_states_mass_mₑ": 0.66, "effective_density_of_conduction_states_at_300_K_per_cm3": 1.4e+19, "conduction_bottom_at": "Γ", "distance_to_the_next_conduction_band_eV": 1.28, "hole_mass_mₑ": 17, "hole_masses_by_direction_mₑ": {"along [101]": 5.8, "along [10−1]": "over 50", "along b": "over 50"}, "hole_density_of_states_mass_mₑ": 35, "effective_density_of_valence_states_at_300_K_per_cm3": 5.1e+21, "valence_top_at": "Γ", "distance_to_the_next_valence_band_eV": 0.0}, "ground_state": {"method": "r²SCAN", "program": "dft", "energy_above_hull_meV_per_atom": 74, "magnetic_order": "none"}, "notes_on_the_results": {"notes": ["Holes, whose edge lies at Γ: 5.80 mₑ along [101], 190 along [10−1] and 330 along b, with a harmonic mean of 16.6. Their density-of-states mass, with all bands and valleys, is 34.6 mₑ. At the edge's own wavevector, the next band lies 0.02 eV lower. Among the states within 0.1 eV of the edge, that vertical distance falls to zero."]}, "run_times": {"this_property": ["r²SCAN single point with band energies, 5 runs (14 atoms, 45 k-points): from 8 s (bands at 127 k-points) to 18 s (bands at 320 k-points) on 16 vCPUs (AMD EPYC), summing to 62 s.", "BoltzTraP2, band interpolation and Boltzmann transport (14 atoms, 6 bands, 466 irreducible k-points): 9 s on 4 vCPUs (AMD EPYC).", "Together these used 17 vCPU-minutes."]}}